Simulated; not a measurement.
{"formula": "CuF2", "space_group": "P2_1/c", "property": "magnetic ground state among collinear orders", "method": {"name": "r²SCAN", "program": "dft", "known_error": "On insulators without a U in our tests, it told rightly whether a magnet has a net moment or is an antiferromagnet in 124 of 135, missed measured ordered moments by 0.4 μB on average, and gave an order to 9 of 22 that really have none."}, "notes": ["The moments are spins alone, and a site's is that within a sphere whose radius is about 0.4 of its atom's shortest bond."], "caution": "Some of these results are doubtful; see the notes after them.", "structure": {"cell": {"a": 3.331, "b": 4.528, "c": 5.303, "beta": 120.58}, "sites": [["Cu", "2a", 0, 0, 0], ["F", "4e", 0.2483, 0.1993, 0.7904]], "relaxed_in": "r²SCAN", "starting_structure": "a measured one from the Crystallography Open Database"}, "values": {"magnetic_order": "antiferromagnetic", "kind_of_order_is_decided_in_this_method": true, "net_moment_μB_per_formula_unit": 0.0, "site_moments_μB": {"Cu": [0.74, -0.74]}, "list_of_orders": [{"order": "the ground state's order (spins opposed in all of the Cu–Cu pairs at 3.33 Å, all at 3.47 Å and none at 4.50 Å)", "energy_meV_per_magnetic_atom": -24}, {"order": "spins opposed in none of the Cu–Cu pairs at 3.33 Å, all at 3.47 Å and none at 4.50 Å", "energy_meV_per_magnetic_atom": -19.1}, {"order": "spins opposed in none of the Cu–Cu pairs at 3.33 Å, half at 3.47 Å and all at 4.50 Å", "energy_meV_per_magnetic_atom": -12.4}, {"order": "spins opposed in none of the Cu–Cu pairs at 3.33 Å, half at 3.47 Å and none at 4.50 Å", "energy_meV_per_magnetic_atom": -12.0}, {"order": "parallel spins", "energy_meV_per_magnetic_atom": 0}]}, "measured": ["The measured magnetic order is antiferromagnetic, at 1.9 K, by neutron diffraction, on a powder (Chatterji and Hansen, arXiv:1106.1349, 2011).", "The measured ordered moment of its Cu atoms is 0.75 μB, at 1.9 K, by neutron diffraction, on a powder (Chatterji and Hansen, arXiv:1106.1349, 2011).", "A real order can be non-collinear, or repeat over a longer distance than any of the few arrangements that are calculated.", "An ordered moment that is measured by neutrons includes the orbital part, and in an antiferromagnet is lowered by zero-point fluctuations of the spins, while a calculated one is the spin within a sphere."], "ground_state": {"method": "r²SCAN", "program": "dft", "energy_above_hull_meV_per_atom": 0}, "notes_on_the_results": {"notes": ["By their coarse meshes of k-points, the list's energies can be several meV off.", "Only estimates put some other structures of this formula higher, so one may still be lower. They rest partly on a stored DFT result in the DFT code's r²SCAN, and partly on a structure that a learned potential relaxed, and DFT didn't.", "Spins are opposed in all of the Cu–Cu pairs at 3.33 Å and in all at 3.49 Å. The spins form alternating (1 0 −2) layers, 2.5 Å apart.", "This is the lowest state found from 11 collinear starts. The list's distances and energies, per Cu, are from rougher runs with fewer k-points, on the structure relaxed from parallel spins. With the two compared states relaxed and with the full k-points, this state lies 27 meV per Cu below parallel spins. The list leaves out further states, from −8.4 up.", "Without a U, the gap in r²SCAN of a compound with moments on an open d shell can be several times too narrow."]}}